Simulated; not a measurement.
{"formula": "PdTeI2", "space_group": "P-1", "property": "dielectric response", "method": {"name": "r²SCAN perturbation theory for the field, and r²SCAN+rVV10 finite displacements for the vibrations, at 0 K", "program": "dft"}, "notes": ["The indices and the reflectance, at normal incidence, hold well below the gap and above the vibrations, and the polarisability is by Clausius and Mossotti's relation. A single permittivity is a mean over directions, and the single index and the reflectance follow from the mean electronic permittivity. The principal indices are listed lowest first, and the birefringence is their spread.", "Tensors have x along a and y in the plane of a and b, and a Born tensor is that of the atom at its site's listed position, with a row for each direction of the field. An element's sites are numbered in the structure's order.", "The listed frequencies are harmonic, at Γ and transverse, with each degenerate set given once. Stability away from Γ wasn't calculated.", "The values leave out spin–orbit coupling."], "caution": "Some of these results are doubtful; see the notes after them.", "structure": {"cell": {"a": 4.151, "b": 7.009, "c": 9.319, "alpha": 68, "beta": 84.76, "gamma": 86.71}, "sites": [["Pd", "2i", 0.2443, 0.2552, 0.4865], ["Te", "2i", 0.309, 0.9912, 0.3498], ["I", "2i", 0.1869, 0.4607, 0.6883], ["I", "2i", 0.2764, 0.7934, 0.9214]], "relaxed_in": "r²SCAN+rVV10", "starting_structure": "a calculated one from the Materials Project"}, "values": {"static_permittivity": 37.7, "electronic_permittivity": 15.2, "ionic_permittivity": 22.5, "refractive_index": 3.9, "principal_refractive_indices": [3.285, 3.752, 4.568], "birefringence": 1.282, "reflectance_below_the_gap": 0.351, "electronic_polarisability_Å3_per_formula_unit": 24.7, "static_permittivity_tensor": [[75.5, 6.7, -17.1], [6.7, 19.2, -4.2], [-17.1, -4.2, 18.5]], "electronic_permittivity_tensor": [[19.3, 0, -3.5], [0, 13.6, -1.3], [-3.5, -1.3, 12.8]], "born_charges_e": [{"site": "Pd", "mean": 0.43, "tensor": [[0.01, -0.74, -0.13], [-0.5, 1.43, 0], [0.27, 0.1, -0.16]]}, {"site": "Te", "mean": 3.26, "tensor": [[5.62, 0.4, -1.64], [0.57, 1.59, -1.11], [-1.2, -0.74, 2.57]]}, {"site": "I1", "mean": -1.86, "tensor": [[-2.56, 0.7, 0.9], [0.26, -1.94, 0.55], [0.51, 0.39, -1.07]]}, {"site": "I2", "mean": -1.83, "tensor": [[-3.06, -0.35, 0.86], [-0.33, -1.07, 0.56], [0.41, 0.25, -1.35]]}], "infrared_active_frequencies_cm-1": [43, 46, 57, 94, 112, 121, 132, 185, 205], "permittivity_that_each_adds": [16.9, 2.38, 0.38, 0.25, 0.87, 0.42, 1.25, 0.03, 0.01], "other_optical_frequencies_cm-1": [47, 54, 61, 66, 81, 95, 104, 111, 122, 154, 184, 196], "highest_polar_longitudinal_frequency_cm-1": 205}, "ground_state": {"method": "r²SCAN+rVV10", "program": "dft", "energy_above_hull_meV_per_atom": 6, "magnetic_order": "none"}, "notes_on_the_results": {"notes": ["Light that passes straight through the layers has indices of 3.663 and 4.289, which differ by 0.626. The least direct gap is only 0.75 eV in r²SCAN+rVV10, whose gaps are usually too narrow, so the electronic permittivity and the figures that grow with it may be too large. In our tests r²SCAN's ε∞ was 7% above measurement in GaAs, but 29% in Cu₂O, whose band edge has d states.", "For a field straight across the layers the static permittivity is 18.5. Of the 22.5 that the ions add to the mean permittivity, 16.9 comes from the vibration at 43 cm⁻¹ (kinetic energy 60% I and 33% Te) and 2.38 from that at 46 cm⁻¹ (76% I, 14% Te and 10% Pd). The polar vibrations' mean frequency, weighted by what each adds and taken over inverse squares, is 46 cm⁻¹.", "The lowest optical vibration's kinetic energy is 60% I and 33% Te, and the highest one's 60% Pd and 38% Te.", "With so narrow a gap the electronic permittivity can be far off.", "The structure's symmetry forbids piezoelectricity.", "The remaining notes are on the crystal's structure and ground state.", "In r²SCAN+rVV10, a gap as narrow as this crystal's is often half the real one, or less."], "on_the_method": {"known_error": "In our tests against measurements, in r²SCAN, electronic permittivities over 5, in transition metals' compounds, were typically 16% too high (12 crystals), and static ones from 20 to 40 were 16% off (20, mostly measured at room temperature)."}}, "run_times": {"this_property": ["r²SCAN+rVV10 finite-difference Γ-point phonons with their ground state (8 atoms, 160 k-points): 2.1 min on 16 vCPUs (AMD EPYC).", "r²SCAN DFPT permittivity and Born charges with their ground state (8 atoms, 160 k-points, 546-point k-mesh for the density and further k-points of its own for the field's response): 7.9 min on 16 vCPUs (Intel Xeon).", "Together these used 2.7 vCPU-hours."]}}